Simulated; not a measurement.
{"material": "amorphous SiO₂/largely crystalline HfO₂ with an oxide layer of 75% Ra and 25% Ta", "family": "dipole layers between amorphous silica and largely crystalline hafnia", "design": {"dopant": "Ra", "codopant": "Ta", "share": 25}, "added_cations_1e14_per_cm2": {"Ra": 5.44, "Ta": 1.81}, "method": "Learned potentials made this structure. NEP89 quenched the two films, and PET-MAD relaxed them, and then, with every mass set to 25 u, melted the middle of the stack at 5000 K, held it at 3200 K for 4.5 ps, cooled it to 1400 K in 9 ps and then to 100 K, and relaxed it. r²SCAN at 500 eV (PAW, Γ point, dipole correction) then relaxed it for up to 12 steps, towards 0.12 eV/Å. Atoms tagged 0 stayed where the potentials put them, and those tagged 2 moved as one body. The undoped stacks' and crystalline oxides' values were calculated beforehand in the DFT code, with the same PAW files. A threshold shift is the vacuum step of a blank, which is the same stack with a layer of HfO₂, less this stack's.", "check_against_measurements": "This method missed its check: for six elements, differences between mean shifts were 0.32 V off, where 0.25 was allowed and predicting no change gives 0.44. That supports a large change's direction, and not its size. The other quantities are unchecked. No measured shift was compared for Ra.", "limits": "There is no silicon channel, gate metal or fixed charge, and the layer was put at the interface by hand. The potentials have no explicit long-range electrostatics. PET-MAD's energies favour large dipoles more than r²SCAN's do, so it probably exaggerates differences between layers. The slab's free faces can set its gap. The melt's height is fixed by an assumed volume for each oxide, which the added thickness mostly repeats.", "note": "This is one small glass. Its step scatters from glass to glass by 0.6 to 1.2 V, depending on the layer, so only the mean of many is a prediction. A state's shares are as the DFT code divides it among the atoms, and another division would give other shares.", "zero_of_the_shifts": "The blank only adds HfO₂ to HfO₂, which should shift nothing, yet its vacuum step lies 0.26 ± 0.05 V from that of the stack with no layer, for an unknown cause. So the zero of these shifts is unsure by about that much, and those from the blank were mostly more negative than the measured ones.", "threshold_shift_of_all_cells_V": {"mean": -0.951, "standard_error": 0.089, "cells": 128, "mean_from_the_stack_with_no_layer": -0.686}, "r2SCAN": {"vacuum_step_hafnia_less_silica_eV": -0.392, "slab_gap_eV": 3.796, "highest_filled_state_shares": {"O": 0.93, "Si": 0.0, "Hf": 0.05, "Ra": 0.02, "Ta": 0.01}, "lowest_empty_state_shares": {"O": 0.65, "Si": 0.26, "Hf": 0.01, "Ra": 0.07, "Ta": 0.01}, "threshold_shift_V": -0.977, "largest_force_left_eV_per_angstrom": 1.172, "dopants": {"Ra": {"effective_coordination_number": 5.51, "oxygen_bond_angstrom": 2.766, "share_of_its_oxygens_on_Si": 0.31, "share_of_its_oxygens_on_Hf": 0.58}, "Ta": {"effective_coordination_number": 4.74, "oxygen_bond_angstrom": 1.932, "share_of_its_oxygens_on_Si": 0.45, "share_of_its_oxygens_on_Hf": 0.27}}, "Si_O_Si_bridges": 45, "oxygens_on_one_Si": 6, "O_O_bonds": 0}, "structure_from_the_learned_potentials": {"cell_angstrom": [10.5, 10.5, 30.0], "elements": "O O Si O O O O Si Si O O Si O O O Si O O Si Si Si O O Si O O O Si O O Si Si O O O O O Si Si O O O Si Si O O Si O O Si O O O O O O O O O Si O Si Si O O O O Si Si O O Si Hf O O O Hf Hf O O O Hf O Hf O Hf Hf O O Hf Hf O O O O Hf O O O O Hf Hf O Hf Hf O O O O O O O O O Hf Hf Hf Hf O O O O O Hf O O Hf O O O O Hf O O O Hf Hf O O O Hf O O O O O O Ra O O Ra O Ta Ra Ra O Ra O O Ta O O Ra", "tags": "1000101110101100011011011111001100111011010100010001010111100101000010001122121211112122222221222112121221121122111212221221111111121222112212211111111111111111111", "positions_angstrom": [[10.398, 2.969, 9.849], [0.514, 7.755, 8.036], [7.578, 5.099, 6.075], [5.448, 2.96, 7.429], [9.796, 0.622, 11.2], [6.96, 9.418, 5.858], [10.053, 8.375, 10.844], [9.372, 4.039, 10.494], [3.002, 0.32, 9.541], [1.35, 4.02, 5.49], [0.551, 9.603, 12.977], [0.034, 3.964, 6.475], [1.565, 0.963, 10.059], [2.419, 8.682, 14.495], [3.249, 5.728, 5.721], [6.077, 6.374, 8.328], [7.47, 6.648, 5.501], [9.716, 5.783, 9.999], [10.472, 1.32, 9.906], [3.808, 7.034, 6.485], [6.842, 2.909, 11.196], [7.529, 2.365, 12.549], [5.039, 7.69, 5.656], [9.861, 9.661, 11.901], [1.562, 5.535, 12.461], [7.737, 7.255, 11.297], [6.104, 1.67, 10.461], [4.987, 5.018, 10.664], [6.71, 7.757, 7.762], [0.316, 5.029, 7.666], [5.97, 0.204, 9.716], [2.19, 9.194, 12.968], [4.504, 6.445, 7.859], [2.979, 3.756, 7.562], [8.426, 9.409, 12.609], [3.041, 10.476, 12.658], [7.861, 3.612, 10.106], [4.164, 3.02, 8.386], [9.313, 6.979, 11.258], [9.738, 6.547, 12.74], [4.05, 3.232, 5.238], [1.73, 6.228, 9.816], [5.555, 2.891, 5.822], [0.405, 5.754, 13.596], [9.461, 0.794, 8.669], [3.743, 1.508, 8.794], [9.966, 0.881, 7.139], [4.432, 10.17, 10.094], [0.534, 10.145, 6.827], [2.902, 4.169, 5.97], [2.411, 9.718, 8.566], [5.991, 6.02, 9.884], [6.595, 4.036, 5.31], [5.82, 4.09, 11.71], [0.008, 2.388, 6.862], [6.903, 9.632, 10.487], [5.928, 8.607, 12.808], [3.868, 5.9, 11.393], [2.308, 7.984, 11.836], [0.559, 6.25, 8.677], [9.084, 4.483, 5.909], [7.129, 8.712, 11.811], [1.488, 8.949, 7.48], [4.338, 3.933, 9.682], [8.576, 0.774, 6.329], [6.12, 1.372, 5.647], [6.996, 5.216, 7.61], [7.029, 0.372, 6.583], [2.349, 6.444, 11.368], [2.605, 8.134, 6.594], [6.599, 0.377, 8.208], [6.583, 7.89, 6.137], [1.77, 1.825, 19.305], [3.118, 9.074, 21.03], [6.596, 5.531, 24.754], [1.677, 0.283, 22.948], [4.4, 3.74, 20.516], [2.788, 9.03, 23.23], [8.217, 1.999, 21.12], [9.454, 3.782, 22.75], [2.664, 3.787, 19.252], [1.887, 5.74, 19.438], [0.733, 10.452, 19.748], [9.176, 3.758, 20.62], [4.154, 2.033, 24.718], [2.012, 8.976, 19.17], [0.202, 0.28, 24.335], [4.207, 0.284, 22.754], [9.402, 2.033, 24.71], [2.791, 2.033, 23.239], [8.038, 5.53, 23.226], [9.401, 5.536, 24.706], [6.597, 9.026, 24.755], [3.0, 1.908, 21.05], [1.345, 2.031, 24.762], [5.452, 0.277, 24.339], [4.204, 3.78, 22.755], [5.735, 10.347, 18.733], [0.779, 7.578, 19.948], [6.923, 3.778, 22.947], [4.54, 7.326, 20.676], [5.451, 7.278, 24.333], [3.218, 7.277, 19.145], [5.452, 3.779, 24.34], [8.04, 2.03, 23.232], [8.206, 5.538, 21.131], [2.991, 5.596, 21.123], [1.674, 3.781, 22.949], [5.75, 9.105, 20.971], [3.203, 0.238, 18.873], [9.452, 7.28, 22.743], [6.924, 0.279, 22.945], [8.418, 0.045, 18.945], [5.831, 7.449, 19.028], [7.115, 8.968, 19.463], [0.199, 3.781, 24.338], [4.681, 10.039, 17.014], [2.788, 5.533, 23.232], [1.344, 5.533, 24.756], [9.456, 0.285, 22.747], [8.195, 4.045, 18.9], [4.202, 7.278, 22.748], [6.597, 2.027, 24.759], [4.516, 0.317, 20.596], [0.029, 2.311, 20.17], [4.144, 1.151, 16.052], [9.46, 0.458, 20.581], [5.478, 2.05, 20.434], [1.352, 2.16, 17.424], [1.741, 5.914, 17.367], [1.383, 8.671, 17.255], [0.199, 7.28, 24.33], [8.56, 9.006, 21.044], [1.671, 7.281, 22.938], [4.154, 9.029, 24.705], [8.038, 9.03, 23.224], [6.692, 5.551, 18.922], [8.37, 7.284, 19.026], [6.922, 7.28, 22.937], [1.346, 9.028, 24.755], [9.496, 7.067, 20.634], [9.403, 9.031, 24.7], [4.152, 5.533, 24.71], [0.022, 5.212, 20.021], [5.493, 5.496, 20.727], [7.594, 4.375, 14.649], [6.189, 9.729, 15.887], [0.56, 0.303, 15.799], [3.906, 8.247, 16.653], [6.975, 5.76, 17.02], [3.402, 3.725, 16.589], [0.741, 6.7, 14.86], [8.757, 3.312, 13.82], [5.332, 0.596, 13.663], [7.084, 2.007, 17.716], [10.418, 4.37, 14.325], [5.943, 7.039, 15.002], [9.496, 4.061, 12.055], [3.488, 6.043, 15.244], [2.354, 7.305, 15.99], [5.293, 4.067, 18.615], [9.027, 1.946, 15.021], [9.542, 5.41, 16.815]]}, "structure_after_r2SCAN": {"cell_angstrom": [10.5, 10.5, 30.0], "elements": "O O Si O O O O Si Si O O Si O O O Si O O Si Si Si O O Si O O O Si O O Si Si O O O O O Si Si O O O Si Si O O Si O O Si O O O O O O O O O Si O Si Si O O O O Si Si O O Si Hf O O O Hf Hf O O O Hf O Hf O Hf Hf O O Hf Hf O O O O Hf O O O O Hf Hf O Hf Hf O O O O O O O O O Hf Hf Hf Hf O O O O O Hf O O Hf O O O O Hf O O O Hf Hf O O O Hf O O O O O O Ra O O Ra O Ta Ra Ra O Ra O O Ta O O Ra", "tags": "1000101110101100011011011111001100111011010100010001010111100101000010001122121211112122222221222112121221121122111212221221111111121222112212211111111111111111111", "positions_angstrom": [[10.336, 3.117, 9.737], [0.514, 7.755, 8.036], [7.578, 5.099, 6.075], [5.448, 2.96, 7.429], [9.784, 0.838, 11.179], [6.96, 9.418, 5.858], [10.012, 8.601, 10.635], [9.321, 4.156, 10.406], [3.0, 0.291, 9.671], [1.35, 4.02, 5.49], [0.612, 9.753, 12.755], [0.034, 3.964, 6.475], [1.496, 1.146, 9.768], [2.744, 9.174, 14.019], [3.249, 5.728, 5.721], [6.077, 6.374, 8.328], [7.47, 6.648, 5.501], [9.711, 5.923, 9.881], [10.449, 1.46, 9.829], [3.808, 7.034, 6.485], [6.87, 2.936, 11.159], [7.604, 2.445, 12.501], [5.039, 7.69, 5.656], [9.846, 9.832, 11.762], [1.618, 5.499, 12.374], [7.78, 7.337, 11.198], [6.109, 1.676, 10.482], [5.024, 5.027, 10.639], [6.71, 7.757, 7.762], [0.316, 5.029, 7.666], [6.017, 0.214, 9.683], [2.195, 9.319, 12.503], [4.504, 6.445, 7.859], [2.979, 3.756, 7.562], [8.473, 9.478, 12.548], [2.91, 10.469, 11.605], [7.821, 3.682, 10.041], [4.164, 3.02, 8.386], [9.363, 7.177, 11.089], [9.904, 6.805, 12.536], [4.05, 3.232, 5.238], [1.765, 6.129, 9.744], [5.555, 2.891, 5.822], [0.498, 6.006, 13.451], [9.461, 0.794, 8.669], [3.743, 1.508, 8.794], [9.966, 0.881, 7.139], [4.563, 10.078, 9.877], [0.534, 10.145, 6.827], [2.902, 4.169, 5.97], [2.411, 9.718, 8.566], [6.041, 6.03, 9.881], [6.595, 4.036, 5.31], [5.824, 4.087, 11.688], [0.008, 2.388, 6.862], [7.084, 9.743, 10.405], [5.929, 8.709, 12.607], [3.912, 5.932, 11.332], [2.215, 7.938, 11.623], [0.559, 6.25, 8.677], [9.084, 4.483, 5.909], [7.193, 8.803, 11.703], [1.488, 8.949, 7.48], [4.366, 3.966, 9.652], [8.576, 0.774, 6.329], [6.12, 1.372, 5.647], [6.996, 5.216, 7.61], [7.029, 0.372, 6.583], [2.384, 6.395, 11.259], [2.605, 8.134, 6.594], [6.599, 0.377, 8.208], [6.583, 7.89, 6.137], [2.127, 2.15, 18.944], [3.495, 9.424, 20.7], [6.976, 5.885, 24.407], [2.057, 0.637, 22.601], [4.713, 4.059, 20.163], [3.168, 9.384, 22.883], [8.599, 2.365, 20.788], [9.834, 4.135, 22.403], [2.992, 4.12, 18.878], [2.273, 6.088, 19.082], [1.089, 10.79, 19.407], [9.559, 4.107, 20.258], [4.534, 2.387, 24.372], [2.362, 9.316, 18.841], [0.582, 0.633, 23.988], [4.587, 0.637, 22.407], [9.782, 2.386, 24.363], [3.171, 2.386, 22.892], [8.418, 5.884, 22.88], [9.781, 5.889, 24.359], [6.978, 9.38, 24.408], [3.36, 2.266, 20.71], [1.725, 2.385, 24.415], [5.833, 0.631, 23.992], [4.584, 4.134, 22.408], [6.072, 10.658, 18.413], [1.204, 7.901, 19.688], [7.303, 4.132, 22.6], [4.928, 7.675, 20.344], [5.831, 7.631, 23.986], [3.621, 7.643, 18.806], [5.832, 4.132, 23.993], [8.42, 2.383, 22.885], [8.587, 5.913, 20.766], [3.327, 5.93, 20.777], [2.054, 4.134, 22.602], [6.132, 9.462, 20.661], [3.565, 0.554, 18.54], [9.832, 7.633, 22.396], [7.304, 0.633, 22.598], [8.785, 0.415, 18.6], [6.276, 7.749, 18.78], [7.5, 9.337, 19.127], [0.579, 4.134, 23.991], [4.97, 10.384, 16.706], [3.168, 5.886, 22.886], [1.724, 5.887, 24.409], [9.836, 0.638, 22.401], [8.526, 4.342, 18.596], [4.582, 7.632, 22.402], [6.977, 2.381, 24.412], [4.894, 0.651, 20.249], [0.395, 2.66, 19.806], [4.409, 1.45, 15.698], [9.821, 0.826, 20.225], [5.824, 2.393, 20.099], [1.703, 2.38, 17.072], [2.173, 6.31, 17.012], [1.71, 9.013, 16.943], [0.579, 7.634, 23.983], [8.92, 9.37, 20.719], [2.051, 7.635, 22.591], [4.534, 9.382, 24.358], [8.418, 9.383, 22.878], [7.015, 5.79, 18.645], [8.862, 7.773, 18.644], [7.302, 7.634, 22.59], [1.726, 9.381, 24.408], [9.878, 7.443, 20.274], [9.783, 9.385, 24.353], [4.532, 5.887, 24.363], [0.369, 5.575, 19.556], [5.817, 5.806, 20.436], [7.442, 4.512, 14.496], [6.503, 10.082, 15.617], [0.616, 0.528, 15.617], [4.202, 8.602, 16.233], [7.38, 6.131, 16.8], [3.727, 4.025, 16.195], [0.99, 7.063, 14.566], [8.746, 3.579, 13.744], [5.286, 0.635, 13.349], [7.357, 2.347, 17.315], [10.325, 4.762, 14.252], [6.246, 7.32, 14.863], [9.464, 4.286, 11.953], [3.729, 6.388, 14.816], [2.665, 7.649, 15.601], [5.601, 4.414, 18.275], [9.119, 2.266, 14.953], [9.919, 5.889, 16.73]]}, "run_times": ["melt and quench of 2 cells with the learned potential PET-MAD, 64 runs (163 atoms): 2,093 to 5,482 s each on 4 vCPUs (AMD EPYC, Intel Xeon).", "r²SCAN relaxation, 128 runs (163 atoms): 359 to 2,235 s each on 16 vCPUs (AMD EPYC, Intel Xeon).", "HSE06 single point, 4 runs (163 atoms): 521 to 1,198 s each on 16 vCPUs (AMD EPYC, Intel Xeon)."]}